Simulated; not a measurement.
{"formula": "Ba6In2N", "space_group": "Fm-3m", "property": "orbital make-up of the electronic states", "method": {"name": "r²SCAN, with Löwdin's projections of the states", "program": "our DFT code", "known_error": "In our tests on 61 crystals, our DFT code and VASP agreed within 0.05 eV on a centre and 1 point on a share nine times in ten, but another choice of orbitals often changes a share by 10 to 60% of itself, and typically moves a centre by 0.1 eV, or by 0.3 for an early metal's d and 0.7 for a metal's p."}, "notes": ["Our DFT code projects the states on free atoms' orbitals, made orthogonal by Löwdin's method, and our own script averages over energy, so counts and shares are approximate.", "A shell's centre is the mean energy of the middle 80% of its filled states, over all its element's atoms, and its marks are the means around their 10% and 90% points. Its count includes its share of the bonds, so a formally empty shell has one too.", "What a shell has below the lowest energy that is counted, as in the 2s bands of N, O and F, is left out, so its count can be short.", "Energies are from the Fermi level, and states are counted down to −12 eV, or −17 for Ba 5p and In 5s. A shell may have gaps between its marks, so its centre is a mean and needn't be a level. Weight in a distant band can pull a mark far out, and the centre too.", "Densities of states are of both spins, and are converged to about 5%, except beside narrow peaks and in dips. Those at the Fermi level are averaged over about 0.1 eV, so beside a steep edge they take in its tail.", "The rest of the states lies in shells that aren't named, such as most elements' outer s, or in no orbital, as between the atoms. Most metals' empty p shells aren't projected on, so their neighbours' counts and shares take in part of that weight.", "The empty d shell of Ba is projected on for the shares, and not for the counts.", "The d shell of Ba is wide enough to take in part of the neighbours' states, so its weight at the Fermi level can be too high.", "These states are calculated without spin–orbit coupling, which would split Ba 5p and In 5p.", "The remaining notes are on the crystal's structure and ground state.", "r²SCAN can give a metal moments that are too large, or that the real one lacks, and can choose the wrong order."], "values": {"filled_shells": {"Ba 5p": {"electrons_per_atom": 6.0, "centre_eV": -14.18, "lower_mark_eV": -14.7, "upper_mark_eV": -13.7}, "In 5s": {"electrons_per_atom": 1.7, "centre_eV": -4.67, "lower_mark_eV": -5.1, "upper_mark_eV": -4.0}, "In 5p": {"electrons_per_atom": 3.2, "centre_eV": -0.6, "lower_mark_eV": -1.2, "upper_mark_eV": -0.2}, "N 2p": {"electrons_per_atom": 4.7, "centre_eV": -2.29, "lower_mark_eV": -2.6, "upper_mark_eV": -1.9}}, "states_at_the_fermi_level_per_eV_per_atom": 0.65, "mean_states_per_eV_per_atom_in_ranges_from_the_fermi_level": {"−1.5 to 0 eV": 0.79, "−0.3 to 0 eV": 1.04, "0 to 0.3 eV": 0.7, "0 to 1.5 eV": 0.79}, "shares_at_the_fermi_level_percent": {"Ba 5d": 50, "In 5p": 41, "N 2p": 1, "In 5s": 1, "the rest": 7}, "states_at_the_fermi_level_per_eV_per_atom_of_its_element": {"Ba 5d": 0.49, "In 5s": 0.019, "In 5p": 1.2, "N 2p": 0.055}}, "structure": {"cell": {"a": 11.319}, "sites": [["Ba", "24e", 0.2379, 0, 0], ["In", "8c", 0.25, 0.25, 0.25], ["N", "4a", 0, 0, 0]], "relaxed_in": "r²SCAN", "starting_structure": "a calculated one from the Alexandria database"}, "ground_state": {"method": "r²SCAN", "program": "our DFT code", "energy_above_hull_meV_per_atom": 1, "magnetic_order": "ferromagnetic"}, "notes_on_the_results": {"notes": ["Within 1.5 eV of the Fermi level the density of states, per eV and atom and averaged over about 0.1 eV, is highest (1.43) at −0.30 eV. It stays above half of that from −0.93 to −0.08 eV. Within 1.5 eV of the Fermi level it is lowest (0.13) at +0.40 eV."]}, "run_times": {"this_property": ["Our DFT code, r²SCAN single point with density of states, 2 runs (9 atoms, 6×6×6 k-mesh, 10×10×10 k-mesh for the density of states, spin-polarised): 32 s each on 16 vCPUs (AMD EPYC).", "Of these, the runs added for the analysis of the shells (methods run: r²SCAN) used 8.5 vCPU-minutes.", "Of these, the runs added for the analysis of the Fermi level (methods run: r²SCAN) used 8.5 vCPU-minutes.", "A calculation may also rest on runs that weren't added for it."]}}